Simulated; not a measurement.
{"formula": "Sr2Ag(BO3)2", "space_group": "C2/m", "property": "infrared spectrum", "method": {"name": "r²SCAN, from the harmonic vibrations at Γ and the Born charges, with those charges from Berry phases, and with the electronic permittivity in HSE06", "program": "dft", "known_error": "In our tests of r²SCAN on 200 measured infrared and Raman lines of 41 crystals, half of the frequencies were within 1.6% and nine in ten within 7%, soft ones worst, but no intensity was compared with a measurement; none of those tests was on a magnet."}, "notes": ["In our tests HSE06's electronic permittivity was 5% below the measured one in MnO, and 7 to 25% below PBEsol+U's in four oxides.", "By symmetry, the optical modes are 9Ag + 6Bg, seen in Raman spectra alone; and 6Au + 9Bu, seen in infrared spectra alone.", "Only a few kinds of bond are examined in naming a mode's motion, so it may also stretch others.", "The magnetic order has less symmetry than the atoms, and the modes are averaged over its domains, so any splitting that it causes is left out.", "The lines are at their harmonic, transverse frequencies. Stability away from Γ wasn't calculated. Intensities are areas, averaged over directions and for a mole of the formula as it's written. A relative one has the largest as 100, and is null where symmetry forbids the line. Brackets give the direction of the field that is absorbed. Only the main shares of the kinetic energy are given.", "The remaining notes are on the crystal's structure and ground state.", "r²SCAN can choose the wrong magnetic order, or give one to a crystal that really has none."], "caution": "The crystal's structure or ground state is in some doubt; see the notes after the results.", "structure": {"cell": {"a": 9.93, "b": 5.082, "c": 6.097, "beta": 115.68}, "sites": [["Ag", "2a", 0, 0, 0], ["Sr", "4i", 0.1996, 0, 0.7], ["B", "4i", 0.4793, 0, 0.2474], ["O", "4i", 0.3291, 0, 0.1569], ["O", "8j", 0.0641, 0.27, 0.2985]], "relaxed_in": "r²SCAN", "starting_structure": "a calculated one, made by putting other elements into a structure from the Materials Project or the Crystallography Open Database and relaxing it with the learned potential PET-OMat"}, "values": {"infrared_active_lines": 15, "strongest_line_cm-1": 1146, "its_intensity_km_per_mol": 4156, "total_intensity_km_per_mol": 8672, "highest_polar_longitudinal_frequency_cm-1": 1415, "lines": [{"frequency_cm-1": 117, "symmetry": "Ag", "relative_intensity": null, "raman_active": true, "kinetic_energy": "Sr 62%, O 31%"}, {"frequency_cm-1": 117, "symmetry": "Bg", "relative_intensity": null, "raman_active": true, "kinetic_energy": "Sr 70%, O 29%"}, {"frequency_cm-1": 119, "symmetry": "Au (∥ b)", "relative_intensity": 2, "raman_active": false, "kinetic_energy": "Sr 46%, Ag 42%"}, {"frequency_cm-1": 121, "symmetry": "Bu (⊥ b)", "relative_intensity": 0, "raman_active": false, "kinetic_energy": "Ag 71%, Sr 21%"}, {"frequency_cm-1": 127, "symmetry": "Bg", "relative_intensity": null, "raman_active": true, "kinetic_energy": "O 70%, Sr 30%", "motion": "turns BO₃ groups"}, {"frequency_cm-1": 152, "symmetry": "Au (∥ b)", "relative_intensity": 4, "raman_active": false, "kinetic_energy": "O 90%", "motion": "turns BO₃ groups"}, {"frequency_cm-1": 155, "symmetry": "Ag", "relative_intensity": null, "raman_active": true, "kinetic_energy": "Sr 95%"}, {"frequency_cm-1": 156, "symmetry": "Bu (⊥ b)", "relative_intensity": 5, "raman_active": false, "kinetic_energy": "Sr 53%, Ag 28%, O 16%"}, {"frequency_cm-1": 176, "symmetry": "Ag", "relative_intensity": null, "raman_active": true, "kinetic_energy": "O 52%, Sr 38%", "motion": "shifts BO₃ groups"}, {"frequency_cm-1": 184, "symmetry": "Bu (⊥ b)", "relative_intensity": 10, "raman_active": false, "kinetic_energy": "O 47%, Sr 30%"}, {"frequency_cm-1": 201, "symmetry": "Bg", "relative_intensity": null, "raman_active": true, "kinetic_energy": "O 88%", "motion": "shifts BO₃ groups"}, {"frequency_cm-1": 228, "symmetry": "Au (∥ b)", "relative_intensity": 4, "raman_active": false, "kinetic_energy": "O 78%"}, {"frequency_cm-1": 249, "symmetry": "Ag", "relative_intensity": null, "raman_active": true, "kinetic_energy": "O 92%", "motion": "turns BO₃ groups"}, {"frequency_cm-1": 259, "symmetry": "Bu (⊥ b)", "relative_intensity": 9, "raman_active": false, "kinetic_energy": "O 71%"}, {"frequency_cm-1": 293, "symmetry": "Bg", "relative_intensity": null, "raman_active": true, "kinetic_energy": "O 97%", "motion": "turns BO₃ groups"}, {"frequency_cm-1": 326, "symmetry": "Ag", "relative_intensity": null, "raman_active": true, "kinetic_energy": "O 82%, B 18%", "motion": "shifts BO₃ groups"}, {"frequency_cm-1": 336, "symmetry": "Bu (⊥ b)", "relative_intensity": 4, "raman_active": false, "kinetic_energy": "O 75%, Ag 18%", "motion": "turns BO₃ groups"}, {"frequency_cm-1": 394, "symmetry": "Au (∥ b)", "relative_intensity": 9, "raman_active": false, "kinetic_energy": "O 83%, Ag 16%", "motion": "turns BO₃ groups"}, {"frequency_cm-1": 562, "symmetry": "Bg", "relative_intensity": null, "raman_active": true, "kinetic_energy": "O 90%", "motion": "bends BO₃ groups"}, {"frequency_cm-1": 575, "symmetry": "Au (∥ b)", "relative_intensity": 1, "raman_active": false, "kinetic_energy": "O 89%", "motion": "bends BO₃ groups"}, {"frequency_cm-1": 576, "symmetry": "Ag", "relative_intensity": null, "raman_active": true, "kinetic_energy": "O 91%", "motion": "bends BO₃ groups"}, {"frequency_cm-1": 600, "symmetry": "Bu (⊥ b)", "relative_intensity": 0, "raman_active": false, "kinetic_energy": "O 87%", "motion": "bends BO₃ groups"}, {"frequency_cm-1": 712, "symmetry": "Bu (⊥ b)", "relative_intensity": 8, "raman_active": false, "kinetic_energy": "B 76%, O 24%", "motion": "bends BO₃ groups"}, {"frequency_cm-1": 765, "symmetry": "Ag", "relative_intensity": null, "raman_active": true, "kinetic_energy": "B 78%, O 22%", "motion": "bends BO₃ groups"}, {"frequency_cm-1": 921, "symmetry": "Ag", "relative_intensity": null, "raman_active": true, "kinetic_energy": "O 99%", "motion": "stretches B–O symmetrically"}, {"frequency_cm-1": 923, "symmetry": "Bu (⊥ b)", "relative_intensity": 0, "raman_active": false, "kinetic_energy": "O 99%", "motion": "stretches B–O symmetrically"}, {"frequency_cm-1": 1143, "symmetry": "Bg", "relative_intensity": null, "raman_active": true, "kinetic_energy": "B 74%, O 26%", "motion": "stretches B–O antisymmetrically"}, {"frequency_cm-1": 1146, "symmetry": "Au (∥ b)", "relative_intensity": 100, "raman_active": false, "kinetic_energy": "B 75%, O 25%", "motion": "stretches B–O antisymmetrically"}, {"frequency_cm-1": 1317, "symmetry": "Bu (⊥ b)", "relative_intensity": 52, "raman_active": false, "kinetic_energy": "B 74%, O 26%", "motion": "stretches B–O antisymmetrically"}, {"frequency_cm-1": 1341, "symmetry": "Ag", "relative_intensity": null, "raman_active": true, "kinetic_energy": "B 73%, O 27%", "motion": "stretches B–O antisymmetrically"}]}, "ground_state": {"method": "r²SCAN", "program": "dft", "energy_above_hull_meV_per_atom": 13, "magnetic_order": "antiferromagnetic"}, "notes_on_the_results": {"notes": ["The Born charges, as means over directions and each element's atoms, are 1.70 for Ag, 2.54 for Sr, 2.24 for B and −1.88 for O. A line's dipole needn't follow from the mean Born charges, since their principal values run from 0.97 to 2.15 for Ag, from 0.40 to 3.77 for B and from −2.85 to −1.34 for O.", "The remaining notes are on the crystal's structure and ground state.", "Without a U, the gap in r²SCAN of a compound with moments on an open d shell can be several times too narrow."]}, "run_times": {"this_property": ["r²SCAN finite-difference Γ-point phonons with their ground state (22 atoms, 144 k-points, spin-polarised): 27 min on 16 vCPUs (AMD EPYC).", "r²SCAN single point with Berry-phase polarisation, 34 runs (22 atoms, 210 k-points, spin-polarised): 27 s to 1.8 min each on 16 vCPUs, summing to 30 min.", "HSE06 single point (22 atoms, 36 k-points, spin-polarised): 59 s on 16 vCPUs (AMD EPYC).", "HSE06 DFPT permittivity and Born charges with their ground state (22 atoms, 36 k-points, further k-points of its own for the field's response, spin-polarised): 6.7 min on 32 vCPUs (Intel Xeon).", "Together these used 19 vCPU-hours."]}}